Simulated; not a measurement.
{"formula": "TiVBi", "space_group": "I4/mmm", "property": "altermagnetism and spin splitting", "method": {"name": "r²SCAN+rVV10", "program": "dft", "known_error": "Its classing of a given order agreed with a second analysis for all 137 antiferromagnets in our tests, so it is as sure as the calculated order and structure."}, "notes": ["In the calculated order, spins are opposed in all of the V–V pairs at 2.71 Å and in none at 3.37 Å. The real crystal's pattern can be another.", "The values leave out spin–orbit coupling.", "The remaining notes are on the crystal's structure and ground state.", "r²SCAN+rVV10 can give a metal moments that are too large, or that the real one lacks, and can choose the wrong order."], "structure": {"cell": {"a": 3.369, "c": 22.9}, "sites": [["Ti", "4e", 0, 0, 0.1623], ["V", "4e", 0, 0, 0.2781], ["Bi", "4e", 0, 0, 0.4175]], "relaxed_in": "r²SCAN+rVV10", "starting_structure": "a calculated one from the Alexandria database"}, "values": {"is_altermagnet": false, "largest_spin_moment_within_a_sphere_μB": 1.49}, "ground_state": {"method": "r²SCAN+rVV10", "program": "dft", "energy_above_hull_meV_per_atom": 112, "magnetic_order": "antiferromagnetic"}, "notes_on_the_results": {"notes": ["It isn't an altermagnet, since a translation takes one spin's atoms to the other's, which makes the two spins' bands the same at every k-point. None of the orders that were searched is one."]}}